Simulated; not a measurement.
{"material": "amorphous SiO₂/largely crystalline HfO₂ with an oxide layer of 75% Be and 25% In", "family": "dipole layers between amorphous silica and largely crystalline hafnia", "design": {"dopant": "In", "codopant": "Be", "share": 75}, "added_cations_1e14_per_cm2": {"Be": 5.44, "In": 1.81}, "method": "Learned potentials made this structure. NEP89 quenched the two films, and PET-MAD relaxed them, and then, with every mass set to 25 u, melted the middle of the stack at 5000 K, held it at 3200 K for 4.5 ps, cooled it to 1400 K in 9 ps and then to 100 K, and relaxed it. r²SCAN at 500 eV (PAW, Γ point, dipole correction) then relaxed it for up to 12 steps, towards 0.12 eV/Å. Atoms tagged 0 stayed where the potentials put them, and those tagged 2 moved as one body. The undoped stacks' and crystalline oxides' values were calculated beforehand in the DFT code, with the same PAW files. A threshold shift is the vacuum step of a blank, which is the same stack with a layer of HfO₂, less this stack's.", "check_against_measurements": "This method missed its check: for six elements, differences between mean shifts were 0.32 V off, where 0.25 was allowed and predicting no change gives 0.44. That supports a large change's direction, and not its size. The other quantities are unchecked. No measured shift was compared for Be. No measured shift was compared for In.", "limits": "There is no silicon channel, gate metal or fixed charge, and the layer was put at the interface by hand. The potentials have no explicit long-range electrostatics. PET-MAD's energies favour large dipoles more than r²SCAN's do, so it probably exaggerates differences between layers. The slab's free faces can set its gap. The melt's height is fixed by an assumed volume for each oxide, which the added thickness mostly repeats.", "note": "This is one small glass. Its step scatters from glass to glass by 0.6 to 1.2 V, depending on the layer, so only the mean of many is a prediction. A state's shares are as the DFT code divides it among the atoms, and another division would give other shares.", "zero_of_the_shifts": "The blank only adds HfO₂ to HfO₂, which should shift nothing, yet its vacuum step lies 0.26 ± 0.05 V from that of the stack with no layer, for an unknown cause. So the zero of these shifts is unsure by about that much, and those from the blank were mostly more negative than the measured ones.", "threshold_shift_of_all_cells_V": {"mean": 0.143, "standard_error": 0.076, "cells": 128, "mean_from_the_stack_with_no_layer": 0.407}, "r2SCAN": {"vacuum_step_hafnia_less_silica_eV": -1.025, "slab_gap_eV": 2.407, "highest_filled_state_shares": {"O": 0.95, "Si": 0.0, "Hf": 0.05, "Be": 0.0, "In": 0.0}, "lowest_empty_state_shares": {"O": 0.47, "Si": 0.02, "Hf": 0.03, "Be": 0.02, "In": 0.46}, "threshold_shift_V": 0.251, "largest_force_left_eV_per_angstrom": 0.608, "dopants": {"Be": {"effective_coordination_number": 3.02, "oxygen_bond_angstrom": 1.565, "share_of_its_oxygens_on_Si": 0.4, "share_of_its_oxygens_on_Hf": 0.6}, "In": {"effective_coordination_number": 3.81, "oxygen_bond_angstrom": 2.078, "share_of_its_oxygens_on_Si": 0.5, "share_of_its_oxygens_on_Hf": 0.5}}, "Si_O_Si_bridges": 45, "oxygens_on_one_Si": 7, "O_O_bonds": 0}, "structure_from_the_learned_potentials": {"cell_angstrom": [10.5, 10.5, 28.0], "elements": "O O O O O O Si O O O O Si O Si O O O O O O Si Si O O O Si O O Si Si O O Si O O O Si Si O O O Si O Si O Si O O O O O Si Si Si O O Si Si O Si O Si O Si O O O Si O O O Si O O O Hf O O O Hf Hf Hf O O O Hf Hf O O O O O O O O O O O Hf O O Hf O Hf O Hf O O Hf Hf O O Hf O O Hf Hf Hf O O O O O Hf Hf Hf O O O O O O Hf O O O Hf Hf O O Hf Hf O O Be O O Be O In Be Be O O O O O Be In O Be", "tags": "10001101011011010100010001101011110100110100101110011000110110110010001012112222121121221212222111111221211221212112211222212111121221121112221211111111111111111", "positions_angstrom": [[10.168, 5.61, 12.564], [0.661, 9.747, 8.243], [6.392, 0.08, 5.978], [7.056, 6.276, 7.868], [9.587, 1.366, 11.966], [6.516, 4.631, 9.835], [3.548, 4.322, 8.49], [1.101, 9.496, 13.031], [1.014, 5.761, 5.62], [1.73, 8.839, 10.45], [5.818, 8.825, 12.659], [2.032, 4.522, 5.919], [2.446, 7.283, 12.522], [6.755, 9.508, 9.95], [0.21, 8.219, 6.125], [8.679, 2.135, 9.552], [8.786, 9.761, 6.968], [3.926, 5.154, 9.837], [6.623, 9.384, 8.392], [3.448, 2.837, 9.137], [7.683, 5.137, 8.799], [4.927, 10.121, 11.973], [4.848, 4.446, 7.521], [6.923, 8.059, 6.043], [3.56, 4.6, 5.267], [10.259, 6.38, 9.658], [5.077, 3.604, 11.845], [0.083, 6.417, 8.032], [1.607, 10.15, 9.525], [8.781, 2.547, 7.992], [6.748, 7.986, 10.454], [2.15, 4.829, 12.941], [2.131, 8.757, 12.046], [3.417, 9.741, 12.111], [0.452, 0.403, 5.865], [0.699, 3.363, 11.466], [10.4, 6.648, 6.421], [6.131, 1.59, 6.546], [1.048, 5.611, 10.325], [9.358, 8.068, 13.456], [1.228, 3.154, 5.47], [0.931, 4.936, 11.795], [7.602, 1.926, 7.105], [0.953, 1.858, 6.431], [9.885, 7.529, 10.808], [5.069, 4.354, 5.914], [8.864, 5.58, 9.799], [5.422, 10.265, 10.461], [7.208, 2.195, 11.767], [2.431, 1.623, 7.041], [10.278, 2.245, 7.485], [0.61, 1.782, 11.709], [8.326, 1.396, 10.952], [3.51, 1.493, 8.233], [5.62, 2.829, 5.594], [5.017, 1.381, 7.699], [6.387, 7.375, 11.906], [5.909, 2.456, 12.707], [8.871, 6.285, 5.935], [5.222, 4.866, 10.811], [1.114, 0.904, 10.466], [7.275, 6.494, 6.276], [7.721, 6.612, 12.338], [9.31, 7.006, 12.291], [2.263, 4.556, 7.531], [8.531, 4.134, 7.86], [7.987, 10.359, 10.551], [10.399, 9.663, 6.798], [6.222, 5.468, 5.521], [3.064, 0.186, 9.042], [4.192, 10.122, 15.215], [7.186, 9.444, 6.857], [5.849, 9.26, 16.981], [4.055, 10.223, 22.72], [4.119, 1.465, 19.006], [9.306, 8.03, 18.585], [9.291, 2.576, 20.719], [7.551, 7.783, 22.675], [7.557, 10.225, 22.723], [5.802, 3.824, 22.303], [5.805, 2.744, 18.515], [7.554, 1.165, 21.198], [1.538, 4.042, 16.127], [7.476, 1.429, 18.949], [4.052, 2.53, 22.67], [0.618, 0.125, 17.387], [4.057, 6.41, 21.197], [9.304, 0.046, 20.909], [4.067, 9.144, 18.756], [4.051, 4.973, 22.728], [0.544, 9.16, 18.867], [2.297, 2.57, 20.718], [0.557, 4.97, 22.733], [9.299, 7.824, 20.717], [5.806, 0.047, 20.906], [4.007, 4.022, 18.333], [9.112, 6.623, 17.104], [4.101, 6.664, 19.178], [2.375, 2.781, 18.573], [7.433, 6.636, 19.038], [0.679, 3.93, 18.643], [5.806, 9.075, 22.295], [5.8, 2.573, 20.715], [5.922, 9.245, 14.878], [7.552, 4.974, 22.732], [9.331, 2.783, 18.577], [6.06, 7.312, 14.863], [0.547, 2.528, 22.673], [9.301, 3.824, 22.307], [5.764, 7.954, 18.588], [5.806, 5.294, 20.913], [0.914, 6.801, 15.63], [7.554, 6.413, 21.203], [7.6, 9.155, 18.721], [9.354, 1.336, 17.176], [2.308, 9.072, 22.296], [0.558, 6.407, 21.2], [7.682, 0.075, 17.215], [6.31, 3.803, 16.717], [2.313, 7.819, 20.711], [7.546, 2.531, 22.676], [4.061, 7.78, 22.668], [9.305, 5.298, 20.921], [2.316, 7.968, 18.612], [4.054, 1.161, 21.195], [0.355, 5.439, 17.221], [0.51, 6.633, 18.961], [9.452, 9.272, 16.897], [0.59, 1.434, 19.062], [0.562, 7.778, 22.667], [6.097, 2.843, 14.233], [2.306, 5.292, 20.91], [9.305, 9.076, 22.3], [2.357, 1.4, 17.088], [0.619, 0.032, 15.293], [0.555, 10.219, 22.726], [7.501, 5.28, 17.457], [3.981, 0.007, 17.162], [5.42, 6.298, 17.144], [2.302, 0.044, 20.907], [0.553, 1.16, 21.2], [2.303, 3.823, 22.303], [2.262, 9.28, 17.054], [5.807, 7.822, 20.711], [1.179, 0.203, 13.926], [5.262, 6.223, 11.75], [9.213, 4.166, 17.033], [2.921, 6.208, 13.447], [2.602, 6.263, 17.355], [1.657, 3.32, 14.354], [5.014, 6.514, 15.564], [6.074, 2.636, 15.736], [1.412, 1.633, 13.195], [7.495, 10.333, 15.238], [5.18, 0.98, 12.772], [5.77, 1.435, 16.844], [3.578, 6.245, 14.868], [4.026, 5.619, 17.978], [10.426, 8.545, 15.048], [7.523, 3.963, 18.949], [2.416, 6.49, 15.84]]}, "structure_after_r2SCAN": {"cell_angstrom": [10.5, 10.5, 28.0], "elements": "O O O O O O Si O O O O Si O Si O O O O O O Si Si O O O Si O O Si Si O O Si O O O Si Si O O O Si O Si O Si O O O O O Si Si Si O O Si Si O Si O Si O Si O O O Si O O O Si O O O Hf O O O Hf Hf Hf O O O Hf Hf O O O O O O O O O O O Hf O O Hf O Hf O Hf O O Hf Hf O O Hf O O Hf Hf Hf O O O O O Hf Hf Hf O O O O O O Hf O O O Hf Hf O O Hf Hf O O Be O O Be O In Be Be O O O O O Be In O Be", "tags": "10001101011011010100010001101011110100110100101110011000110110110010001012112222121121221212222111111221211221212112211222212111121221121112221211111111111111111", "positions_angstrom": [[10.269, 5.567, 12.556], [0.661, 9.747, 8.243], [6.392, 0.08, 5.978], [7.056, 6.276, 7.868], [9.54, 1.336, 11.926], [6.501, 4.68, 9.822], [3.548, 4.322, 8.49], [1.054, 9.273, 12.827], [1.014, 5.761, 5.62], [1.804, 8.739, 10.286], [5.901, 9.111, 12.536], [2.032, 4.522, 5.919], [2.457, 7.089, 12.288], [6.684, 9.408, 9.974], [0.21, 8.219, 6.125], [8.672, 2.078, 9.531], [8.786, 9.761, 6.968], [3.905, 5.238, 9.779], [6.623, 9.384, 8.392], [3.448, 2.837, 9.137], [7.683, 5.137, 8.799], [4.819, 10.19, 11.851], [4.848, 4.446, 7.521], [6.923, 8.059, 6.043], [3.56, 4.6, 5.267], [10.288, 6.321, 9.642], [5.007, 3.689, 11.704], [0.083, 6.417, 8.032], [1.622, 10.114, 9.48], [8.781, 2.547, 7.992], [6.666, 7.926, 10.583], [2.298, 4.661, 12.761], [2.15, 8.573, 11.865], [3.39, 9.582, 12.096], [0.452, 0.403, 5.865], [0.624, 3.318, 11.371], [10.4, 6.648, 6.421], [6.131, 1.59, 6.546], [1.076, 5.53, 10.268], [9.229, 7.921, 13.433], [1.228, 3.154, 5.47], [0.983, 4.858, 11.742], [7.602, 1.926, 7.105], [0.953, 1.858, 6.431], [9.945, 7.471, 10.791], [5.069, 4.354, 5.914], [8.889, 5.534, 9.79], [5.34, 10.241, 10.343], [7.092, 2.083, 11.64], [2.431, 1.623, 7.041], [10.278, 2.245, 7.485], [0.556, 1.748, 11.604], [8.28, 1.308, 10.902], [3.51, 1.493, 8.233], [5.62, 2.829, 5.594], [5.017, 1.381, 7.699], [6.394, 7.333, 12.154], [5.769, 2.48, 12.478], [8.871, 6.285, 5.935], [5.2, 4.982, 10.749], [1.033, 0.825, 10.392], [7.275, 6.494, 6.276], [7.758, 6.405, 12.151], [9.303, 6.879, 12.22], [2.263, 4.556, 7.531], [8.531, 4.134, 7.86], [7.94, 10.274, 10.54], [10.399, 9.663, 6.798], [6.222, 5.468, 5.521], [3.064, 0.186, 9.042], [4.639, 10.258, 14.885], [7.186, 9.444, 6.857], [6.296, 9.175, 16.576], [4.46, 10.211, 22.301], [4.474, 1.476, 18.598], [9.68, 8.007, 18.188], [9.697, 2.565, 20.299], [7.957, 7.771, 22.255], [7.963, 10.214, 22.304], [6.208, 3.812, 21.883], [6.189, 2.758, 18.155], [7.959, 1.154, 20.778], [2.023, 3.916, 15.944], [7.874, 1.427, 18.555], [4.458, 2.518, 22.25], [1.008, 0.089, 17.008], [4.463, 6.399, 20.778], [9.71, 0.035, 20.49], [4.5, 9.132, 18.374], [4.457, 4.962, 22.309], [0.933, 9.127, 18.459], [2.703, 2.558, 20.298], [0.963, 4.958, 22.313], [9.705, 7.812, 20.298], [6.212, 0.036, 20.486], [4.433, 4.032, 17.901], [9.506, 6.618, 16.674], [4.563, 6.626, 18.728], [2.741, 2.822, 18.101], [7.834, 6.614, 18.608], [1.04, 3.948, 18.319], [6.212, 9.064, 21.876], [6.206, 2.562, 20.295], [6.316, 9.357, 14.557], [7.958, 4.963, 22.313], [9.74, 2.784, 18.187], [6.227, 7.309, 13.986], [0.953, 2.516, 22.254], [9.707, 3.813, 21.888], [6.18, 7.922, 18.183], [6.211, 5.283, 20.494], [1.291, 6.748, 15.257], [7.96, 6.402, 20.783], [7.983, 9.151, 18.38], [9.749, 1.324, 16.808], [2.714, 9.061, 21.876], [0.964, 6.396, 20.781], [8.085, 0.089, 16.878], [6.747, 3.758, 16.342], [2.719, 7.808, 20.291], [7.952, 2.52, 22.256], [4.467, 7.769, 22.249], [9.711, 5.286, 20.501], [2.732, 7.952, 18.203], [4.46, 1.15, 20.776], [0.756, 5.418, 16.839], [0.913, 6.623, 18.538], [9.774, 9.261, 16.535], [1.023, 1.44, 18.635], [0.968, 7.767, 22.248], [6.0, 2.815, 14.007], [2.711, 5.28, 20.491], [9.711, 9.065, 21.881], [2.753, 1.395, 16.634], [0.965, -0.069, 15.001], [0.961, 10.208, 22.307], [7.922, 5.24, 17.041], [4.363, 0.042, 16.844], [5.869, 6.34, 16.557], [2.708, 0.032, 20.487], [0.959, 1.148, 20.78], [2.709, 3.812, 21.884], [2.691, 9.277, 16.688], [6.212, 7.811, 20.291], [1.322, 0.081, 13.583], [5.178, 6.254, 11.797], [9.63, 4.144, 16.624], [3.194, 6.038, 13.069], [3.025, 6.267, 16.945], [2.138, 3.082, 14.182], [5.374, 6.465, 14.987], [6.325, 2.591, 15.438], [1.512, 1.515, 12.963], [7.829, 10.505, 14.88], [4.778, 1.183, 12.442], [6.115, 1.418, 16.544], [3.912, 6.141, 14.456], [4.443, 5.614, 17.506], [10.691, 8.44, 14.698], [7.938, 3.968, 18.564], [2.797, 6.478, 15.439]]}, "run_times": ["melt and quench of 2 cells with the learned potential PET-MAD, 64 runs (161 atoms): 4,097 to 6,039 s each on 4 vCPUs (AMD EPYC).", "r²SCAN relaxation, 128 runs (161 atoms): 120 to 942 s each on 16 vCPUs (AMD EPYC, Intel Xeon).", "HSE06 single point, 4 runs (161 atoms): 430 to 622 s each on 16 vCPUs (AMD EPYC)."]}